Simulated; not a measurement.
{"formula": "RbKS", "space_group": "Pnma", "property": "point defect", "of": {"defect": "S vacancy"}, "method": {"name": "HSE06 supercell at one k-point, with the atoms held where r²SCAN+rVV10 left them after a search in PBEsol, and corrected for its size", "program": "VASP 6.6.1, with our DFT code for the band gap and the permittivities, and pydefect 0.10.1 for the correction", "known_error": "Seven anion vacancies' levels were 0.5 eV from measured ones on average."}, "notes": ["Charges from +2 to 0 were calculated, in a supercell of 48 atoms whose images lie 12.4 Å apart. There, at one mean-value k-point, away from Γ, VASP relaxed six defect structures with PBEsol, and then, with r²SCAN+rVV10, the best at each charge that the defect held. A relaxation stops, often at its first step in the second functional, once it is predicted to gain under 4 meV more in the first or 8 meV in the second, and that gain is counted. One that runs out of steps may have up to 50 meV left. The size correction (after Kumagai and Oba) uses a static permittivity of 7.3 to 8.0 by axis.", "The remaining notes are on the crystal's structure and ground state.", "The gap in r²SCAN+rVV10 is typically 20 to 30% too narrow, by our tests."], "caution": "Some of these results are doubtful; see the notes after them.", "structure": {"cell": {"a": 8.135, "b": 4.977, "c": 9.38}, "sites": [["Rb", "4c", 0.0209, 0.25, 0.1821], ["K", "4c", 0.1502, 0.25, 0.576], ["S", "4c", 0.2635, 0.25, 0.8923]], "relaxed_in": "r²SCAN+rVV10", "starting_structure": "a calculated one from the Materials Project"}, "values": {"host_band_gap_eV": 3.41, "stable_charges": [2, 1, 0], "further_charges_may_be_stable": true, "transition_levels": [{"charges": "+2/+1", "above_valence_band_eV": 1.21, "below_conduction_band_eV": 2.2}, {"charges": "+1/0", "above_valence_band_eV": 2.55, "below_conduction_band_eV": 0.86}]}, "ground_state": {"method": "r²SCAN+rVV10", "program": "our DFT code", "energy_above_hull_meV_per_atom": 0, "magnetic_order": "none"}, "notes_on_the_results": {"notes": ["VASP then ran HSE06 on three of the defect's structures and on the perfect cell, with the atoms held. Those are the states that were stable in r²SCAN or might become so, and the hybrid hasn't tested any other charge. The valence-band top is the perfect cell's highest level, moved by r²SCAN's step from its k-point to the true top, and the gap of 3.4 eV is HSE06's by our DFT code.", "As the Fermi level rises through the gap, the defect's charge goes from +2 to +1, then 0. (+2/+1) lies 1.21 eV above the valence-band top and 2.20 eV below the conduction-band bottom. (+1/0) lies 2.55 eV above the valence-band top and 0.86 eV below the conduction-band bottom. No negative state was found to be stable in the gap.", "Counting from the valence-band top, the study from r²SCAN+rVV10's energies, in the same gap, has (+2/+1) at 1.13 eV; (+1/0) at 2.60 eV.", "At a charge of +2, its 4 nearest K (at first 3.11 to 3.16 Å away) move by 0.1 to 0.5 Å outwards, and its 5 nearest Rb (at first 3.36 to 3.63 Å away) move about 0.3 Å outwards. At a charge of +1, with one unpaired electron and 69% of the atoms' spin on four K and three Rb, its 4 nearest K (at first 3.11 to 3.16 Å away) move by up to 0.3 Å outwards and 0.1 Å inwards, and its 5 nearest Rb (at first 3.36 to 3.63 Å away) move about 0.2 Å outwards. At a charge of 0, its 4 nearest K (at first 3.11 to 3.16 Å away) move by under 0.05 Å on average, and its 5 nearest Rb (at first 3.36 to 3.63 Å away) move about 0.15 Å outwards.", "No run was made at a negative charge, since the search stops where PBEsol shows no level of the defect's own for more electrons, so such a state isn't ruled out.", "HSE06 often makes so wide a gap too narrow, by a few tenths of an eV or, in the widest, by over 2 eV, so levels may lie further from one edge or both than is given, and one just inside the true gap may be missed.", "The remaining notes are on the crystal's structure and ground state.", "Learned potentials relaxed some other structures of this formula and put them higher, and DFT didn't calculate them, so one may still be lower."]}, "run_times": {"this_property": ["Our DFT code, r²SCAN single point, 2 runs (12 atoms): 12 s (24 k-points) and 26 s (108 k-points) on 4 vCPUs (AMD EPYC).", "Our DFT code, r²SCAN single point with band energies (12 atoms, 24 k-points, bands at 54 k-points): 8 s on 16 vCPUs (AMD EPYC).", "Our DFT code, r²SCAN single point with band energies (12 atoms, 24 k-points, bands at 4 k-points): 13 s on 4 vCPUs (AMD EPYC).", "Our DFT code, HSE06 single point (12 atoms, 45 k-points): 69 s on 16 vCPUs (AMD EPYC).", "Our DFT code, r²SCAN single point with band energies (12 atoms, 54 k-points, bands at 4 k-points): 10 s on 4 vCPUs (AMD EPYC).", "Our DFT code, r²SCAN DFPT Γ-point phonons, permittivity and Born charges with their ground state (12 atoms, 54 k-points, further k-points of its own for the field's response): 37 s on 16 vCPUs (AMD EPYC).", "pydefect, finite-size charge corrections, 8 runs: 2 to 3 s each on 4 vCPUs (AMD EPYC), summing to 18 s.", "Its runs, timed or not, include those on the perfect crystal, and the semilocal search for the defect's structures."]}}